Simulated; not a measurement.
{"formula": "Ag3GaBr2F6", "space_group": "C2/m", "property": "plasma frequency and Fermi velocity", "method": {"name": "r²SCAN", "program": "The DFT code and BoltzTraP2 26.3.1", "known_error": "In our tests on 28 metals, its plasma frequencies missed the measured ones by 13% in the median and were mostly too high, most of all in the magnets Fe and FeSn, at 1.7 and 2.6 times the measured."}, "notes": ["BoltzTraP2 interpolated the bands from 407 irreducible k-points. The sums over the Fermi surface are at 300 K, without spin–orbit coupling. The plasma frequency is Drude's, unscreened. All electrons are taken to have one mean free path λ, which isn't calculated. Correlations that make electrons heavier are left out.", "These are the figures of the magnetic order that is given, and can change much with that order.", "The remaining notes are on the crystal's structure and ground state.", "Without a U, r²SCAN can turn an insulating oxide or halide with moments into a metal.", "r²SCAN can give a metal moments that are too large, or that the real one lacks, and can choose the wrong order."], "values": {"plasma_frequency_eV": 1.04, "rms_fermi_velocity_1e5_m_per_s": 1.58, "resistivity_times_mean_free_path_1e-16_ohm_m2": 77.7, "lowest_plasma_frequency_eV": 0.38, "highest_plasma_frequency_eV": 1.41, "resistivity_times_mean_free_path_along_best_axis_1e-16_ohm_m2": 44.1, "resistivity_times_mean_free_path_along_worst_axis_1e-16_ohm_m2": 403}, "structure": {"cell": {"a": 12.205, "b": 6.147, "c": 5.25, "beta": 93.12}, "sites": [["Ag", "2a", 0, 0, 0], ["Ag", "4f", 0.25, 0.25, 0.5], ["Ga", "2d", 0, 0.5, 0.5], ["Br", "4i", 0.1964, 0, 0.8661], ["F", "4i", 0.3704, 0, 0.2954], ["F", "8j", 0.0656, 0.2741, 0.3027]], "relaxed_in": "r²SCAN", "starting_structure": "a calculated one from the Alexandria database"}, "ground_state": {"method": "r²SCAN", "program": "dft", "energy_above_hull_meV_per_atom": 54, "magnetic_order": "antiferromagnetic"}, "notes_on_the_results": {"notes": ["The plasma frequency is 1.41 eV along b, 1.07 at 5° from c and 0.38 at 5° from the normal to the bc plane, with a root mean square of 1.04. On their own k-mesh, these sums have 0.27 states per eV and atom at the Fermi level.", "The resistivity times λ is 44.1 × 10⁻¹⁶ Ω m² along b, 74.3 at 3° from c and 403 at 3° from the normal to the bc plane, with a harmonic mean of 77.7."]}, "run_times": {"this_property": ["r²SCAN single point with band energies, 8 runs (24 atoms, 224 k-points, spin-polarised): from 2.5 min (bands at 160 k-points) to 5.3 min (bands at 203 k-points) on 16 vCPUs (Intel Xeon), summing to 30 min.", "BoltzTraP2, band interpolation and Boltzmann transport, 3 runs (24 atoms, 12 bands): from 3 s (63 irreducible k-points) to 4 s (167 irreducible k-points) on 4 vCPUs (AMD EPYC), summing to 10 s.", "Together these used 7.9 vCPU-hours."]}}